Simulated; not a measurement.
{"formula": "LiCd", "space_group": "Fd-3m", "property": "optical response and colour of a metal", "method": {"name": "r²SCAN", "program": "dft", "known_error": "In our tests on 21 metals, its reflectance near 633 nm missed the measured one by 4 percentage points in the median, but by 19 to 28 in copper, TiN and AuAl₂, and in an earlier test by 38 in VN."}, "notes": ["The spectrum is that of independent particles, without local fields or spin–orbit coupling. The free electrons' damping isn't calculated, but taken as 0.1 eV. The transitions between bands are smeared by 0.1 eV, and their lifetimes, which would smooth peaks and dips, are left out.", "A reflectance is a flat surface's at normal incidence, and the colour is that of its mirror reflection in daylight. They and ε are means over polarisations. The film is free-standing and has that mean ε, and the sunlight is AM1.5G. The sphere is far smaller than the wavelength, and a value for a range is a mean over photon energy. The dip is the lowest clear local minimum from 390 to 750 nm, and its place is only rough.", "The lowest plasmon is taken as the first energy at which ε₁ rises through zero with an ε₂ under 2, or under 5 if that zero is sharp. The strongest peak of energy loss can lie far higher."], "caution": "The crystal's structure or ground state is in some doubt; see the notes after the results.", "values": {"unscreened_plasma_energy_of_free_electrons_eV": 7.46, "lowest_plasmon_eV": 2.68, "interband_onset_eV": null, "width_of_clear_window_above_plasmon_eV": 0.0, "reflectance_percent": {"450 nm": 7, "550 nm": 86, "633 nm": 90, "650 nm": 91}, "permittivity_at_633_nm": {"ε1": -12, "ε2": 2.4}, "dip_in_reflectance": {"wavelength_nm": 450, "reflectance_percent": 7}, "interband_ε2": {"0.5 eV": 47, "0.75 eV": 33, "1 eV": 14, "1.25 eV": 6.3, "1.5 eV": 3.6, "2 eV": 1.6, "3 eV": 7.9, "5 eV": 2.4}, "plasmonic_quality_−ε1/ε2_at_633_nm": 5.1, "colour_CIELAB": {"L*": 93, "a*": -14, "b*": 59, "C*": 61}, "sunlight_absorbed_by_an_opaque_piece_percent": 19, "daylight_through_a_10_nm_film_percent": 69, "absorption_of_a_small_sphere_in_water_um2_per_um3": {"400 to 700 nm": 38, "700 to 1350 nm": 1.3}, "mean_interband_ε2_from_800_to_2500_nm": 19}, "structure": {"origin_choice": 2, "cell": {"a": 6.671}, "sites": [["Li", "8a", 0.125, 0.125, 0.125], ["Cd", "8b", 0.375, 0.375, 0.375]], "relaxed_in": "r²SCAN", "starting_structure": "a calculated one from the Materials Project"}, "ground_state": {"method": "r²SCAN", "program": "dft", "energy_above_hull_meV_per_atom": 0, "magnetic_order": "none"}, "notes_on_the_results": {"notes": ["With the transitions between bands, the lowest plasmon lies at 2.68 eV, where the mean ε₁ rises through zero and ε₂, with the free electrons' part, is 1.4.", "Up to 8 eV, the mean ε₂ of the transitions between bands has local peaks of 47 at 0.5 eV and 16 at 3.4 eV. It is already over 1 at 0.3 eV, the lowest energy that is looked at, so no onset is given. It is over 1 at the plasmon, so no clear window, in which it would stay under 1, opens there.", "Between 0.5 and 5 eV, a small sphere of it in water absorbs with its most prominent peak at 2.48 eV, where its cross-section for each volume is 185 μm² per μm³ and ε is −3.5 + 1.4i. The sphere's plasmon needs ε₁ near −3.5 and a small ε₂.", "The remaining notes are on the crystal's structure and ground state.", "Learned potentials relaxed some other structures of this formula and put them higher, and DFT didn't calculate them, so one may still be lower."]}, "run_times": {"this_property": ["r²SCAN single point with independent-particle optics (4 atoms, 9×9×9 k-mesh, 23 empty bands): 29 s on 4 vCPUs (AMD EPYC)."]}}